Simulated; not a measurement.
{"formula": "TlI", "space_group": "Pm-3m", "property": "the optical frequencies, with the atoms that move in each", "method": {"name": "lattice dynamics at Γ, starting from the crystal as relaxed in AM05", "program": "VASP 6.6.1", "run_in": "AM05", "as_run": ["VASP calculated the vibrations at Γ from displacements in AM05, for the relaxed crystal."], "by_quantity": ["highest phonon at Γ without LO–TO splitting: AM05; too near zero to be told from an imaginary frequency"], "in_general": "The harmonic frequencies at the zone centre of the primitive cell are calculated in the ground state's own method and magnetic order, for a metal or an insulator. They leave out the longitudinal shift, anharmonicity and the rest of the zone, so they can't show that a crystal is stable. Against 15 or more crystals' measurements, r²SCAN's and HSE06's highest frequency was typically 2 or 3% off, more if soft. Our DFT code gives the force constants, or VASP the forces on displaced atoms, from which our own scripts take them. The scripts impose the crystal's symmetry and the acoustic sum rule, and find the modes."}, "notes": ["VASP calculated the vibrations at Γ from displacements in AM05, for the relaxed crystal."], "caution": "Some of these results are doubtful; see the notes after them.", "structure": {"cell": {"a": 4.198}, "sites": [["Tl", "1a", 0, 0, 0], ["I", "1b", 0.5, 0.5, 0.5]], "relaxed_in": "AM05", "starting_structure": "a calculated one from the Materials Project"}, "values": {"lowest_optical_vibration_at_Γ_in_cm⁻¹": 17, "highest_vibration_at_Γ_without_the_longitudinal_shift_in_cm⁻¹": 17}, "notes_on_the_results": {"notes": ["Optical vibrations at Γ in cm⁻¹: 17 (×3). Its kinetic energy is 62% I and 38% Tl. In a polar crystal these are the transverse frequencies.", "The lowest frequency is too near zero to tell whether the crystal would distort, since for such a vibration a real one under 20 cm⁻¹ can't be told from an imaginary one.", "Each element's frequency in cm⁻¹, if one of its atoms moved in every primitive cell, all in step, with the other atoms held, as a root mean square over sites and directions: Tl 10 and I 13. The root mean square of all the frequencies at Γ, with the three acoustic ones as zero, is 12 cm⁻¹."], "on_the_method": {"caveats": ["The lowest frequency is too near zero to tell whether the crystal would distort, since for such a vibration a real one under 20 cm⁻¹ can't be told from an imaginary one."]}}, "run_times": {"this_calculation": ["VASP, AM05 forces in one displaced cell for Γ phonons, 2 runs (2 atoms, 256 k-points): 18 to 23 s each on 16 vCPUs."]}}